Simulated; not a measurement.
{"formula": "CdNp2F11", "space_group": "Ibam", "property": "Bader charges", "method": {"name": "r²SCAN+U (U = 1 eV on Np), with Bader's analysis of the density", "program": "our DFT code", "known_error": "In our tests on over 100 crystals, our DFT code's and VASP's mean charges of an element differed by 0.01 e in the median, and by about 0.3 e at most, in perchlorates, where our DFT code's match a calculation with all the electrons."}, "notes": ["A Bader charge is not an oxidation state: in a salt it's usually smaller, and in an alloy it also counts how the atoms share the space.", "Our own script averages the atoms' charges, and gives any maximum of the density on a bond between two like atoms of a non-metal or metalloid to those atoms.", "Electrons between the atoms, as in an electride, count as an atom's unless the density has a maximum there.", "The values leave out spin–orbit coupling.", "The remaining notes are on the crystal's structure and ground state.", "The ground state's moments on neptunium are the spins alone, without the orbital moments that spin–orbit coupling brings. The real moments on neptunium, and their order, may be quite different, or they may vanish.", "r²SCAN+U can choose the wrong magnetic order, or give one to a crystal that really has none."], "caution": "The crystal's structure or ground state is in some doubt; see the notes after the results.", "structure": {"cell": {"a": 8.383, "b": 10.27, "c": 10.722}, "sites": [["Cd", "4a", 0, 0, 0.25], ["Np", "8j", 0.152, 0.3179, 0], ["F", "4d", 0.5, 0, 0], ["F", "8j", 0.1288, 0.711, 0], ["F", "16k", 0.0918, 0.1787, 0.1389], ["F", "16k", 0.2253, 0.073, 0.3627]], "relaxed_in": "r²SCAN+U (U = 1 eV on Np)", "starting_structure": "a calculated one from the Alexandria database"}, "values": {"mean_charges_e": {"Cd": 1.61, "Np": 2.99, "F": -0.69}, "mean_basin_volumes_Å3": {"Cd": 13.7, "Np": 15.4, "F": 15.2}}, "ground_state": {"method": "r²SCAN+U", "program": "our DFT code", "energy_above_hull_meV_per_atom": 70, "magnetic_order": "ferromagnetic", "kind_of_order_is_decided_in_this_method": false}, "notes_on_the_results": {"notes": ["The basins leave out 8% of the cell, where the density is under 0.001 electrons per bohr³.", "The remaining notes are on the crystal's structure and ground state.", "The magnetic order is undecided, since the lowest states are too close to rank with confidence.", "The ground state's Fermi level lies about 0.3 eV above a gap of about 0.6 eV, with 2 electrons between them for every 28 atoms, and about 0.2 eV below a gap of about 1.1 eV, with 2 holes between them for every 28 atoms.", "The crystal comes out as a metal with its U, which suits insulators: a U favours moments, and an order of charges or orbitals that would open a gap can be missed."]}, "run_times": {"this_property": ["Our DFT code, r²SCAN+U single point with Bader charges (28 atoms, 192 k-points, spin-polarised): 2.1 min on 16 vCPUs (Intel Xeon)."]}}